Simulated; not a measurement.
{"formula": "MnTcCl6", "space_group": "C2", "property": "band gap", "method": {"name": "HSE06, without phonons or spin–orbit coupling", "program": "dft", "known_error": "In our tests on 44 magnetic insulators of 3d metals, HSE06 missed the measured gap, mostly an edge of absorption, by 0.7 eV on average, and was usually too wide."}, "notes": ["Whether the gap is direct is judged in the zone of the magnetic cell, which is twice as large as the crystal's primitive cell and folds its bands.", "Excitations within a partly filled d shell can absorb light far below this gap.", "An atomic sphere holds only a third to three quarters of a 4d or 5d ion's spin.", "The remaining notes are on the crystal's structure and ground state.", "r²SCAN+U+rVV10 can choose the wrong magnetic order, or give one to a crystal that really has none."], "structure": {"cell": {"a": 6.216, "b": 10.744, "c": 6.134, "beta": 109.64}, "sites": [["Mn", "2a", 0, 0, 0], ["Tc", "2a", 0, 0.6674, 0], ["Cl", "4c", 0.2266, 0.8244, 0.2406], ["Cl", "4c", 0.2387, 0.514, 0.2384], ["Cl", "4c", 0.2337, 0.6641, 0.7659]], "relaxed_in": "r²SCAN+U+rVV10 (U = 1.7 eV on Mn)", "starting_structure": "a guess, made by putting other elements into another crystal's structure, and relaxing or resizing it with learned potentials"}, "values": {"band_gap_eV": 2.6, "gap_type": "direct", "least_direct_gap_eV": 2.6, "sizes_of_the_largest_moments_within_atomic_spheres_μB": {"Mn": 4.46, "Tc": 2.12}}, "ground_state": {"method": "r²SCAN+U+rVV10", "program": "dft", "energy_above_hull_meV_per_atom": 0, "band_gap_eV": 1.69, "magnetic_order": "antiferromagnetic"}, "run_times": {"this_property": ["HSE06 single point with band energies (16 atoms, 24 k-points, bands at 4 k-points, spin-polarised): 53 s on 16 vCPUs (AMD EPYC)."]}}